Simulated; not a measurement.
{"formula": "SmGdO2Se", "space_group": "P3m1", "property": "relaxed structure and formation energy", "method": {"name": "r²SCAN", "program": "our DFT code", "known_error": "On compounds of trivalent lanthanides with 4f in the core in our tests, it missed measured volumes by 1.5% and five formation enthalpies by 0.1 eV per atom on average. Its competing phases and elements may have used any of our builds. Put on one zero, their energies agreed within 0.13 meV per atom in nine of ten, but about one magnetic run in fifty ended in another state."}, "notes": ["A learned potential took the relaxation's first steps, and DFT finished it. No distortion of lower symmetry was looked for, except any that an order of spins or orbitals brings, so the crystal may be unstable against one.", "The hull is built from a list of measured and predicted phases of these elements, in the same method. Most of those were relaxed by a learned potential and then loosely by DFT, which in a few left the potential's cell as it was.", "A label such as O1 counts that element's sites, in the structure's order.", "Our list of phases has no other structure of this formula, so none was compared.", "Sm is calculated as trivalent, with its 4f electrons held in the core, so their moment and levels are left out. Its PAW file is pslibrary's, regenerated with an added f projector that was set by agreement with VASP.", "Holding 4f in the core leaves false steps in formation energy from one lanthanide to the next. In our tests against measurement, and relative to La₂O₃, the sesquioxides in plain r²SCAN are bound too weakly by 0.4 eV for each Pr, 0.25 for Nd and 0.1 for Sm, and too strongly by up to 0.1 for Tb to Er and 0.2 for Tm. Gd's and Lu's, with 4f in the valence, are 0.15 and 0.2 too weak on that scale. The steps are smaller in alloys. The energy above the hull mostly cancels these steps. A frozen 4f shell overstates the lanthanides' contraction. In our r²SCAN tests against measured cells, insulators' volumes were typically 2% too large with Pr or Nd and 1 to 2% too small with Dy to Tm, against 0.5% too large with Y, La or Lu. Sm's empty 4f level may really lie below the conduction band, and narrow the gap.", "Its gap is called direct or indirect in the zone of the magnetic cell, which is twice as large as the crystal's primitive cell and folds its bands.", "The gap in r²SCAN is usually too narrow, unless a real 4f level lies inside it.", "r²SCAN can choose the wrong magnetic order, or give one to a crystal that really has none."], "values": {"formation_energy_eV_per_atom": -3.352, "energy_above_hull_meV_per_atom": 1, "band_gap_eV": 2.53, "gap_is_direct": false, "least_direct_gap_eV": 2.74, "density_g_per_cm3": 7.58, "volume_Å3_per_atom": 18.33, "magnetic_order_without_the_4f_moments_of_Sm": "antiferromagnetic", "kind_of_order_is_decided_in_this_method": true, "net_moment_without_the_4f_moments_of_Sm_μB_per_formula_unit": 0.0, "dimensions_of_bonding": 3, "is_polar": true, "nearest_neighbours_Å": {"Gd–O": 2.3, "Sm–O": 2.33, "Gd–Se": 3.01}, "neighbours": {"Sm": "4 O (1 at 2.33 and 3 at 2.34 Å) and 3 Se at 3.03 Å", "Gd": "4 O (1 at 2.30 and 3 at 2.33 Å) and 3 Se at 3.01 Å", "O1": "3 Gd at 2.33 Å and 1 Sm at 2.33 Å", "O2": "1 Gd at 2.30 Å and 3 Sm at 2.34 Å", "Se": "3 Gd at 3.01 Å and 3 Sm at 3.03 Å"}, "shortest_distances_of_other_pairs_Å": {"Sm–Gd": 3.68, "Sm–Sm": 3.91, "Gd–Gd": 3.91}, "lowest_mixture_of_other_formulas": [{"formula": "Gd2O2Se", "space_group": "P-3m1", "share_of_atoms": 0.5, "formation_energy_eV_per_atom": -3.336, "structure_is_from": "the Materials Project"}, {"formula": "Sm2O2Se", "space_group": "P-3m1", "share_of_atoms": 0.5, "formation_energy_eV_per_atom": -3.37, "structure_is_from": "the Materials Project"}], "energy_above_that_mixture_meV_per_atom": 1}, "structure": {"cell": {"a": 3.914, "c": 6.908}, "sites": [["Sm", "1a", 0, 0, 0], ["Gd", "1b", "1/3", "2/3", 0.4207], ["O", "1a", 0, 0, 0.3379], ["O", "1b", "1/3", "2/3", 0.0875], ["Se", "1c", "2/3", "1/3", 0.7086]], "relaxed_in": "r²SCAN", "before_relaxation": {"source": "a calculated one from the Open Quantum Materials Database", "space_group": "P3m1", "cell": {"a": 3.899, "c": 6.871}, "sites": [["Sm", "1a", 0, 0, 0], ["Gd", "1b", "1/3", "2/3", 0.4221], ["O", "1a", 0, 0, 0.3408], ["O", "1b", "1/3", "2/3", 0.0878], ["Se", "1c", "2/3", "1/3", 0.7087]]}}, "notes_on_the_results": {"notes": ["Through its 4 O and 3 Se, Sm shares edges with 6 Sm and 6 Gd, and corners with 3 Gd. Through its 4 O and 3 Se, Gd shares edges with 6 Sm and 6 Gd, and corners with 3 Sm.", "The formation energy is relative to rhombohedral Sm, ferromagnetic hcp Gd, O₂ molecules and trigonal Se."]}, "run_times": {"relaxation_and_ground_state": ["The learned potential PET-OMat, first guess at the structure, which DFT may not use (5 atoms): 13 s on 4 vCPUs (Intel Xeon).", "Our DFT code, r²SCAN single point, 8 runs (spin-polarised): from 12 s (5 atoms, 144 k-points, light settings) to 32 s (5 atoms, 576 k-points) on 4 vCPUs (Intel Xeon), summing to 3.0 min.", "Our DFT code, r²SCAN single point, 3 runs (spin-polarised): from 20 s (20 atoms, 48 k-points, light settings) to 29 s (10 atoms, 288 k-points) on 16 vCPUs (Intel Xeon), summing to 71 s.", "Our DFT code, r²SCAN relaxation (5 atoms, 144 k-points, spin-polarised, 6 steps): 29 s on 4 vCPUs (Intel Xeon).", "Our DFT code, r²SCAN single point with band energies, 2 runs (10 atoms, 288 k-points, spin-polarised): 28 s (bands at 30 k-points) and 56 s (bands at 117 k-points) on 16 vCPUs (Intel Xeon).", "Together these used 56 vCPU-minutes."]}}